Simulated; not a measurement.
{"formula": "Mg3Au4Al7", "space_group": "C2/m", "property": "electric field gradients and quadrupole couplings", "method": {"name": "r²SCAN", "program": "dft", "known_error": "These runs use's own PAW data, which differ from the ground state's."}, "notes": ["The gradients are for atoms at rest. Vzz is the tensor's principal value of largest size. A coupling is the size of eQVzz/h, for the isotope's tabulated quadrupole moment Q (Stone, IAEA, INDC(NDS)-0833, 2021). A site's number counts its element's sites in the structure's order.", "Spin–orbit coupling is left out, which can move the gradients at and beside Au. In our tests it moved some heavy elements' by next to nothing, and Bi's in Bi₂Se₃ by over half."], "caution": "Some of these results are doubtful; see the notes after them.", "structure": {"cell": {"a": 14.834, "b": 4.124, "c": 9.746, "beta": 123.13}, "sites": [["Mg", "2a", 0, 0, 0], ["Mg", "4i", 0.3102, 0, 0.3046], ["Au", "4i", 0.1121, 0, 0.8233], ["Au", "4i", 0.3348, 0, 0.7405], ["Al", "2c", 0, 0, 0.5], ["Al", "4i", 0.1654, 0, 0.4322], ["Al", "4i", 0.3227, 0, 0.988], ["Al", "4i", 0.4843, 0, 0.6813]], "relaxed_in": "r²SCAN", "starting_structure": "a calculated one from the Alexandria database"}, "values": {"sites": {"Mg1": {"Vzz_1e21_V_per_m2": -0.67, "asymmetry": 0.07, "isotope": "25Mg", "quadrupole_coupling_size_MHz": 3.2, "highest_NQR_line_MHz": 0.96}, "Mg2": {"Vzz_1e21_V_per_m2": 1.2, "asymmetry": 0.12, "isotope": "25Mg", "quadrupole_coupling_size_MHz": 5.77, "highest_NQR_line_MHz": 1.73}, "Au1": {"Vzz_1e21_V_per_m2": 19.5, "asymmetry": 0.79, "Vzz_axis": "at 83° to its shortest bond (to Al)", "isotope": "197Au", "quadrupole_coupling_size_MHz": 258, "highest_NQR_line_MHz": 142}, "Au2": {"Vzz_1e21_V_per_m2": -18.5, "asymmetry": 0.56, "Vzz_axis": "towards a neighbouring Al", "isotope": "197Au", "quadrupole_coupling_size_MHz": 244, "highest_NQR_line_MHz": 128}, "Al1": {"Vzz_1e21_V_per_m2": -1.23, "asymmetry": 0.1, "isotope": "27Al", "quadrupole_coupling_size_MHz": 4.34, "highest_NQR_line_MHz": 1.3}, "Al2": {"Vzz_1e21_V_per_m2": 1.69, "asymmetry": 0.04, "isotope": "27Al", "quadrupole_coupling_size_MHz": 5.98, "highest_NQR_line_MHz": 1.79}, "Al3": {"Vzz_1e21_V_per_m2": -1.53, "asymmetry": 0.81, "isotope": "27Al", "quadrupole_coupling_size_MHz": 5.43, "highest_NQR_line_MHz": 1.48}, "Al4": {"Vzz_1e21_V_per_m2": 1.64, "asymmetry": 0.19, "isotope": "27Al", "quadrupole_coupling_size_MHz": 5.8, "highest_NQR_line_MHz": 1.73}}}, "ground_state": {"method": "r²SCAN", "program": "dft", "energy_above_hull_meV_per_atom": 77, "magnetic_order": "none"}, "notes_on_the_results": {"notes": ["By Löwdin's projections in the DFT code, Au1's d orbitals hold 9.59 electrons, and dxy + dx²−y² − (dxz + dyz)/2 − dz² is −0.08, with z along the axis of Vzz; Au2's d orbitals hold 9.62 electrons, and dxy + dx²−y² − (dxz + dyz)/2 − dz² is +0.03, with z along the axis of Vzz. These counts move charge from anions to cations, so they compare only between sites with like neighbours, and to about 0.03 electron. A positive imbalance makes Vzz more positive, but uneven p orbitals, which aren't counted, often outweigh it.", "The gradient at Au1 and Au2 is less sure than the known error says. Those of linear gold(I) were 11 to 38% too small, and those of square-planar gold(III) up to 1.9 mm/s off, most of all where the measured one is near zero.", "At Mg1, Mg2, Al1, Al2, Al3 and Al4, a coarser mesh of k-points may change the gradient by up to a quarter, or by 0.04 × 10²¹ V/m² where it is small.", "Where the asymmetry is near 1, Vzz's sign and axis say little."]}, "run_times": {"this_property": ["r²SCAN single point with electric field gradients (14 atoms, 756 k-points): 3.5 min on 4 vCPUs (Intel Xeon).", "r²SCAN single point with electric field gradients on a coarser k-mesh as a check (14 atoms, 375 k-points): 61 s on 4 vCPUs (Intel Xeon).", "r²SCAN single point (14 atoms, 375 k-points): 15 s on 16 vCPUs (AMD EPYC).", "Together these used 22 vCPU-minutes."]}}